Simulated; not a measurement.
{"material": "amorphous SiO₂/largely crystalline HfO₂ with an oxide layer of 75% Ga and 25% Te", "family": "dipole layers between amorphous silica and largely crystalline hafnia", "design": {"dopant": "Te", "codopant": "Ga", "share": 75}, "added_cations_1e14_per_cm2": {"Ga": 5.44, "Te": 1.81}, "method": "Learned potentials made this structure. NEP89 quenched the two films, and PET-MAD relaxed them, and then, with every mass set to 25 u, melted the middle of the stack at 5000 K, held it at 3200 K for 4.5 ps, cooled it to 1400 K in 9 ps and then to 100 K, and relaxed it. r²SCAN at 500 eV (PAW, Γ point, dipole correction) then relaxed it for up to 12 steps, towards 0.12 eV/Å. Atoms tagged 0 stayed where the potentials put them, and those tagged 2 moved as one body. The undoped stacks' and crystalline oxides' values were calculated beforehand in the DFT code, with the same PAW files. A threshold shift is the vacuum step of a blank, which is the same stack with a layer of HfO₂, less this stack's.", "check_against_measurements": "This method missed its check: for six elements, differences between mean shifts were 0.32 V off, where 0.25 was allowed and predicting no change gives 0.44. That supports a large change's direction, and not its size. The other quantities are unchecked. No measured shift was compared for Ga. No measured shift was compared for Te.", "limits": "There is no silicon channel, gate metal or fixed charge, and the layer was put at the interface by hand. The potentials have no explicit long-range electrostatics. PET-MAD's energies favour large dipoles more than r²SCAN's do, so it probably exaggerates differences between layers. The slab's free faces can set its gap. The melt's height is fixed by an assumed volume for each oxide, which the added thickness mostly repeats.", "note": "This is one small glass. Its step scatters from glass to glass by 0.6 to 1.2 V, depending on the layer, so only the mean of many is a prediction. A state's shares are as the DFT code divides it among the atoms, and another division would give other shares.", "zero_of_the_shifts": "The blank only adds HfO₂ to HfO₂, which should shift nothing, yet its vacuum step lies 0.26 ± 0.05 V from that of the stack with no layer, for an unknown cause. So the zero of these shifts is unsure by about that much, and those from the blank were mostly more negative than the measured ones. This layer's mean shift is negative from the blank and positive from the stack with no layer, so the calculation doesn't show which way it moves a threshold.", "threshold_shift_of_all_cells_V": {"mean": -0.071, "standard_error": 0.067, "cells": 128, "mean_from_the_stack_with_no_layer": 0.193}, "r2SCAN": {"vacuum_step_hafnia_less_silica_eV": -0.87, "slab_gap_eV": 3.331, "highest_filled_state_shares": {"O": 0.95, "Si": 0.0, "Hf": 0.05, "Te": 0.0, "Ga": 0.0}, "lowest_empty_state_shares": {"O": 0.44, "Si": 0.0, "Hf": 0.07, "Te": 0.46, "Ga": 0.03}, "threshold_shift_V": -0.526, "largest_force_left_eV_per_angstrom": 0.049, "dopants": {"Ga": {"effective_coordination_number": 4.0, "oxygen_bond_angstrom": 1.864, "share_of_its_oxygens_on_Si": 0.32, "share_of_its_oxygens_on_Hf": 0.47}, "Te": {"effective_coordination_number": 3.15, "oxygen_bond_angstrom": 1.905, "share_of_its_oxygens_on_Si": 0.0, "share_of_its_oxygens_on_Hf": 0.57}}, "Si_O_Si_bridges": 43, "oxygens_on_one_Si": 10, "O_O_bonds": 0}, "structure_from_the_learned_potentials": {"cell_angstrom": [10.5, 10.5, 29.0], "elements": "O O Si O Si O O O O O Si Si O O O O O O O Si O O Si O O O O O Si O O O O Si O Si O Si O O Si O O O Si O O O Si O Si Si Si Si Si O O O O O O O O O Si Si Si Si O Si O Si O O O Hf O O O O O O O Hf Hf O O O O O Hf Hf O O O O O O Hf Hf O O Hf O Hf O O Hf Hf O Hf Hf O O Hf O Hf O O Hf O O O O O O Hf O Hf O O Hf O O O Hf O Hf Hf O O Hf Hf O O Te O O Ga O O O Ga O Ga O O Ga Te Ga O O Ga O O", "tags": "111011001000011111000100110010101011101010011011010000000011000001111111212212121112222111212211112111111221122112221222212122221122111211222112111111111111111111111", "positions_angstrom": [[1.741, 3.691, 11.966], [10.195, 4.208, 9.367], [2.33, 0.477, 9.403], [2.556, 7.418, 8.68], [2.375, 2.214, 11.673], [8.49, 9.844, 15.059], [2.048, 0.667, 7.853], [3.734, 3.728, 5.919], [1.656, 9.566, 9.798], [0.396, 8.59, 7.635], [4.088, 7.032, 8.33], [5.14, 9.681, 6.8], [4.251, 5.845, 7.242], [6.631, 3.434, 15.044], [5.082, 10.473, 11.915], [9.879, 1.162, 13.291], [0.137, 7.486, 9.918], [0.868, 6.169, 11.947], [7.866, 5.01, 7.53], [4.957, 4.532, 6.604], [5.914, 10.472, 8.002], [8.233, 10.497, 9.275], [1.022, 4.642, 8.493], [4.654, 8.32, 7.54], [6.338, 1.589, 10.304], [6.453, 8.948, 10.234], [7.579, 8.41, 7.831], [7.849, 2.363, 8.27], [8.979, 0.234, 16.281], [9.134, 9.117, 5.758], [1.967, 3.248, 18.309], [1.551, 3.405, 7.581], [7.539, 4.265, 9.877], [1.189, 8.236, 8.983], [7.004, 9.1, 12.962], [10.403, 7.446, 11.526], [5.984, 5.422, 11.962], [7.139, 3.821, 8.35], [3.414, 5.736, 11.754], [9.204, 5.132, 5.387], [1.965, 5.165, 11.312], [6.347, 9.361, 5.725], [3.873, 10.435, 6.127], [2.048, 5.05, 9.678], [5.91, 9.101, 11.764], [7.524, 7.031, 5.644], [4.931, 7.827, 11.984], [1.707, 1.69, 10.269], [2.306, 0.413, 6.269], [3.931, 0.467, 9.652], [7.704, 5.474, 5.982], [7.001, 9.549, 8.825], [0.225, 5.644, 5.775], [2.143, 3.384, 6.039], [7.676, 8.526, 6.206], [5.615, 3.677, 7.821], [6.231, 4.824, 5.575], [2.024, 1.841, 5.536], [4.88, 6.548, 9.67], [8.97, 2.16, 10.582], [0.423, 7.21, 5.319], [0.58, 5.734, 7.369], [1.295, 9.807, 5.604], [1.266, 4.502, 5.21], [0.193, 8.676, 6.044], [4.812, 6.372, 11.286], [9.044, 3.784, 10.431], [7.84, 1.504, 9.648], [9.11, 4.412, 11.893], [6.947, 9.566, 14.517], [3.346, 8.309, 15.687], [4.869, 1.132, 10.805], [9.18, 6.907, 21.955], [4.144, 2.95, 16.405], [7.43, 9.66, 23.728], [5.683, 8.371, 23.349], [2.437, 0.771, 17.516], [2.184, 4.387, 21.765], [1.606, 8.926, 17.944], [3.934, 1.977, 23.787], [9.786, 7.412, 18.912], [4.044, 3.537, 19.68], [4.908, 5.69, 15.279], [9.186, 3.129, 23.353], [0.432, 0.543, 22.254], [5.688, 4.379, 21.768], [0.436, 1.977, 23.782], [4.074, 3.759, 13.789], [0.196, 10.459, 20.016], [7.922, 3.7, 19.455], [9.181, 8.372, 23.347], [8.958, 9.18, 19.736], [3.927, 9.662, 23.723], [7.431, 7.22, 23.775], [7.64, 5.866, 16.646], [1.246, 9.677, 14.696], [4.037, 6.008, 20.218], [4.819, 8.151, 18.069], [7.432, 5.788, 22.249], [7.947, 1.86, 18.769], [7.748, 0.445, 20.045], [0.624, 7.159, 15.894], [3.86, 1.86, 18.545], [5.618, 5.774, 18.307], [0.679, 0.241, 18.179], [3.929, 7.222, 23.775], [3.932, 4.417, 23.721], [2.395, 4.843, 19.562], [0.342, 3.258, 17.113], [0.428, 9.663, 23.72], [3.93, 5.79, 22.249], [5.624, 7.346, 19.738], [7.217, 5.937, 20.178], [7.436, 1.975, 23.79], [3.933, 0.543, 22.261], [0.434, 4.418, 23.716], [3.526, 9.435, 17.291], [5.686, 9.63, 21.77], [2.183, 6.91, 21.951], [5.686, 3.126, 23.355], [2.185, 1.658, 21.967], [6.135, 0.463, 14.651], [5.682, 6.904, 21.959], [10.372, 1.086, 16.132], [2.18, 9.633, 21.765], [9.184, 4.382, 21.765], [2.185, 3.129, 23.351], [5.685, 1.654, 21.974], [5.892, 1.809, 16.031], [1.556, 3.045, 15.303], [9.183, 1.658, 21.969], [7.434, 0.541, 22.262], [0.496, 5.378, 20.186], [3.879, 0.668, 20.002], [4.865, 0.453, 17.18], [2.181, 8.374, 23.344], [2.151, 6.088, 18.086], [5.896, 4.272, 19.584], [0.431, 5.792, 22.243], [7.437, 4.416, 23.723], [9.176, 9.633, 21.768], [9.18, 5.425, 19.443], [5.942, 6.815, 16.533], [0.432, 7.222, 23.771], [7.213, 8.418, 19.437], [3.222, 4.247, 15.39], [0.459, 8.749, 12.301], [9.281, 9.914, 17.695], [0.801, 7.238, 17.768], [3.998, 2.353, 11.419], [9.582, 3.594, 15.384], [7.793, 1.292, 16.75], [0.063, 2.338, 14.387], [9.97, 4.853, 17.751], [7.935, 5.753, 12.219], [6.001, 2.539, 18.292], [6.341, 8.444, 15.495], [0.674, 10.41, 13.034], [1.802, 7.9, 14.62], [5.746, 4.709, 13.852], [2.056, 1.131, 12.806], [7.449, 5.603, 13.966], [8.094, 4.63, 15.402], [8.839, 7.235, 11.801], [9.948, 2.054, 18.436]]}, "structure_after_r2SCAN": {"cell_angstrom": [10.5, 10.5, 29.0], "elements": "O O Si O Si O O O O O Si Si O O O O O O O Si O O Si O O O O O Si O O O O Si O Si O Si O O Si O O O Si O O O Si O Si Si Si Si Si O O O O O O O O O Si Si Si Si O Si O Si O O O Hf O O O O O O O Hf Hf O O O O O Hf Hf O O O O O O Hf Hf O O Hf O Hf O O Hf Hf O Hf Hf O O Hf O Hf O O Hf O O O O O O Hf O Hf O O Hf O O O Hf O Hf Hf O O Hf Hf O O Te O O Ga O O O Ga O Ga O O Ga Te Ga O O Ga O O", "tags": "111011001000011111000100110010101011101010011011010000000011000001111111212212121112222111212211112111111221122112221222212122221122111211222112111111111111111111111", "positions_angstrom": [[1.788, 3.693, 11.983], [10.187, 4.198, 9.346], [2.332, 0.477, 9.404], [2.556, 7.418, 8.68], [2.402, 2.213, 11.662], [8.52, 9.886, 15.109], [2.048, 0.667, 7.853], [3.734, 3.728, 5.919], [1.65, 9.57, 9.795], [0.396, 8.59, 7.635], [4.088, 7.032, 8.33], [5.14, 9.681, 6.8], [4.251, 5.845, 7.242], [6.703, 3.492, 15.107], [5.089, 10.488, 11.921], [9.959, 1.236, 13.3], [0.163, 7.468, 9.928], [0.879, 6.169, 11.974], [7.866, 5.01, 7.53], [4.957, 4.532, 6.604], [5.914, 10.472, 8.002], [8.24, 10.495, 9.266], [1.022, 4.642, 8.493], [4.654, 8.32, 7.54], [6.345, 1.579, 10.291], [6.461, 8.962, 10.244], [7.579, 8.41, 7.831], [7.849, 2.363, 8.27], [9.028, 0.272, 16.333], [9.134, 9.117, 5.758], [2.029, 3.332, 18.364], [1.551, 3.405, 7.581], [7.535, 4.268, 9.874], [1.189, 8.236, 8.983], [7.026, 9.154, 12.98], [10.428, 7.457, 11.538], [6.005, 5.468, 11.973], [7.139, 3.821, 8.35], [3.421, 5.771, 11.752], [9.204, 5.132, 5.387], [1.98, 5.172, 11.327], [6.347, 9.361, 5.725], [3.873, 10.435, 6.127], [2.036, 5.05, 9.69], [5.931, 9.125, 11.78], [7.524, 7.031, 5.644], [4.95, 7.853, 12.003], [1.728, 1.712, 10.252], [2.306, 0.413, 6.269], [3.932, 0.45, 9.66], [7.704, 5.474, 5.982], [7.001, 9.549, 8.825], [0.225, 5.644, 5.775], [2.143, 3.384, 6.039], [7.676, 8.526, 6.206], [5.615, 3.677, 7.821], [6.231, 4.824, 5.575], [2.024, 1.841, 5.536], [4.885, 6.575, 9.676], [8.968, 2.168, 10.58], [0.423, 7.21, 5.319], [0.58, 5.734, 7.369], [1.295, 9.807, 5.604], [1.266, 4.502, 5.21], [0.193, 8.676, 6.044], [4.824, 6.401, 11.295], [9.045, 3.791, 10.425], [7.848, 1.5, 9.645], [9.123, 4.43, 11.879], [6.983, 9.621, 14.54], [3.355, 8.452, 15.748], [4.877, 1.132, 10.799], [9.272, 6.951, 22.028], [4.207, 3.017, 16.453], [7.522, 9.704, 23.801], [5.775, 8.415, 23.421], [2.491, 0.842, 17.577], [2.276, 4.432, 21.838], [1.687, 8.992, 18.05], [4.026, 2.021, 23.86], [9.868, 7.463, 19.028], [4.121, 3.591, 19.74], [4.968, 5.754, 15.325], [9.278, 3.173, 23.426], [0.524, 0.588, 22.327], [5.78, 4.423, 21.841], [0.528, 2.022, 23.854], [4.147, 3.804, 13.835], [0.282, 10.546, 20.086], [7.988, 3.741, 19.553], [9.273, 8.416, 23.42], [9.04, 9.246, 19.81], [4.019, 9.706, 23.795], [7.523, 7.264, 23.848], [7.711, 5.959, 16.636], [1.204, 9.7, 14.719], [4.144, 6.05, 20.278], [4.916, 8.205, 18.123], [7.524, 5.832, 22.321], [8.002, 1.922, 18.825], [7.846, 0.513, 20.111], [0.652, 7.269, 16.023], [3.929, 1.925, 18.598], [5.731, 5.831, 18.357], [0.742, 0.303, 18.246], [4.021, 7.266, 23.847], [4.024, 4.461, 23.793], [2.479, 4.897, 19.632], [0.404, 3.339, 17.175], [0.52, 9.707, 23.792], [4.022, 5.835, 22.321], [5.714, 7.404, 19.804], [7.298, 5.992, 20.25], [7.528, 2.019, 23.862], [4.025, 0.588, 22.333], [0.526, 4.462, 23.789], [3.602, 9.505, 17.395], [5.778, 9.674, 21.843], [2.275, 6.954, 22.023], [5.778, 3.17, 23.428], [2.277, 1.702, 22.039], [6.19, 0.529, 14.682], [5.774, 6.948, 22.031], [10.402, 1.148, 16.151], [2.272, 9.678, 21.837], [9.276, 4.427, 21.838], [2.277, 3.173, 23.424], [5.777, 1.698, 22.046], [5.957, 1.864, 16.073], [1.634, 3.074, 15.35], [9.275, 1.702, 22.042], [7.526, 0.585, 22.334], [0.588, 5.435, 20.261], [3.967, 0.71, 20.038], [4.922, 0.522, 17.22], [2.273, 8.418, 23.417], [2.23, 6.152, 18.166], [5.967, 4.331, 19.65], [0.523, 5.837, 22.316], [7.529, 4.46, 23.796], [9.268, 9.677, 21.841], [9.258, 5.463, 19.557], [6.005, 6.874, 16.578], [0.524, 7.266, 23.843], [7.304, 8.475, 19.526], [3.275, 4.279, 15.419], [0.482, 8.764, 12.305], [9.362, 9.953, 17.741], [0.877, 7.307, 17.886], [4.02, 2.366, 11.399], [9.661, 3.676, 15.43], [7.84, 1.321, 16.814], [0.103, 2.356, 14.479], [9.997, 4.893, 17.846], [7.951, 5.775, 12.202], [6.071, 2.602, 18.348], [6.362, 8.495, 15.502], [0.698, 10.429, 13.038], [1.819, 7.957, 14.727], [5.804, 4.762, 13.902], [2.121, 1.086, 12.762], [7.508, 5.626, 13.959], [8.162, 4.698, 15.419], [8.859, 7.256, 11.797], [9.996, 2.11, 18.463]]}, "run_times": ["melt and quench of 2 cells with the learned potential PET-MAD, 64 runs (165 atoms): 2,039 to 6,008 s each on 4 vCPUs (AMD EPYC, Intel Xeon).", "r²SCAN relaxation, 128 runs (165 atoms): 120 to 684 s each on 16 vCPUs (AMD EPYC, Intel Xeon).", "HSE06 single point, 4 runs (165 atoms): 611 to 783 s each on 16 vCPUs (AMD EPYC)."]}